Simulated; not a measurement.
{"formula": "La8PdZn2", "space_group": "C2/m", "property": "Bader charges", "method": {"name": "r²SCAN, with Bader's analysis of the density", "program": "our DFT code", "known_error": "In our tests on over 100 crystals, our DFT code's and VASP's mean charges of an element differed by 0.01 e in the median, and by about 0.3 e at most, in perchlorates, where our DFT code's match a calculation with all the electrons."}, "notes": ["Sites are numbered by element in the order of the structure's list, and are given only where an element's atoms differ by 0.05 e or more.", "A Bader charge is not an oxidation state: in a salt it's usually smaller, and in an alloy it also counts how the atoms share the space.", "Our own script averages the atoms' charges, and gives any maximum of the density on a bond between two like atoms of a non-metal or metalloid to those atoms.", "Electrons between the atoms, as in an electride, count as an atom's unless the density has a maximum there."], "values": {"mean_charges_e": {"La": 0.65, "Pd": -1.98, "Zn": -1.59}, "charges_of_unlike_sites_e": {"La1": 0.41, "La2": 0.77, "La3": 0.71, "La4": 0.7}, "mean_basin_volumes_Å3": {"La": 30.4, "Pd": 33.3, "Zn": 30.9}}, "structure": {"cell": {"a": 18.746, "b": 5.308, "c": 6.92, "beta": 100.76}, "sites": [["La", "4i", 0.0896, 0, 0.4404], ["La", "4i", 0.1595, 0, 0.9504], ["La", "4i", 0.2982, 0, 0.6913], ["La", "4i", 0.4721, 0, 0.2146], ["Pd", "2a", 0, 0, 0], ["Zn", "4i", 0.3052, 0, 0.2563]], "relaxed_in": "r²SCAN", "starting_structure": "a calculated one from the Alexandria database"}, "ground_state": {"method": "r²SCAN", "program": "our DFT code", "energy_above_hull_meV_per_atom": 35, "magnetic_order": "none"}, "run_times": {"this_property": ["Our DFT code, r²SCAN single point with Bader charges (11 atoms, 280 k-points): 27 s on 16 vCPUs (AMD EPYC)."]}}